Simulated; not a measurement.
{"reaction": "[Hg(C₃H₃O₄)(OH)(H₂O)₂] ⇌ [Hg(C₃H₂O₄)(OH)(H₂O)₂]⁻ + H⁺", "what": "Loss of a proton from Hg(II) with 1 × malonate, at a net charge of 0", "ligand": {"name": "malonate", "as_a_neutral_molecule": "C₃H₄O₄", "SMILES_without_its_movable_protons,_and_with_its_donors_numbered": "[O-:1]C(=[O:2])CC([O-:3])=[O:4]"}, "about": "An equilibrium in water at 25 °C and infinite dilution, of the sort that decides what wet etches, cleans and polishes dissolve and keep in solution. A complex here has one central atom, and is given in its lowest form found, with whatever number of bound waters that has. Ions and ligands are crossed to fill series, so many of these species would really precipitate, polymerise or react further, or form too slowly to be seen, and none of that is considered.", "series": ["Loss of a proton from M(II) with 1 × malonate, at a net charge of 0", "Loss of a proton from Hg(II) with 1 × L, at a net charge of 0", "Loss of a proton from Hg(II) with n × malonate, at a net charge of +2 − 2n", "Loss of a proton from Hg(II) with 1 × malonate, at a net charge of q"], "method": {"solvent": "There are two models of the water, both inside a continuum. The fuller one gives each solute 12 explicit outer waters, beyond any that are bound to its centre. The other has no outer waters. The continuum has no hydrogen bonds, and hydrates small or highly charged ions too weakly, so without outer waters a reaction that neutralises charge is often too favourable by many powers of ten.", "structures": "The learned potential OrbMol-v2, with a cheap continuum and corrections from DFT, searched the number of bound waters, the donors, the protons' places, the shape and the conformation. The lowest forms were then relaxed in B3LYP-D4 by PySCF, in C-PCM water with SMD's radii, with def2-SVP on H to F, def2-TZVP on heavier atoms (less the main groups' f functions), and diffuse functions on N, chalcogens and halogens. They were ranked by their free energy in ωB97M-V, the main method, less 8 kJ/mol for each bound water, which is our estimate of its gain from outer waters. The lowest was given outer waters, as were any close second and any likely form with one or two more bound waters, which may last only among outer ones. The lowest of those was then taken, by that method and the potential's vibrations, or by DFT's own where those were in doubt. It's used in every method. The model with no outer waters uses the form from which that cluster was begun, which needn't be its own lowest. Except under its clusters, a species is described below as it is with no outer waters.", "outer_waters": "The learned potential searched about 250 arrangements of the outer waters on that form, and B3LYP-D4 relaxed the whole of the likeliest cluster in which the solute keeps its protons and ligands. Its vibrations are from one-sided differences of DFT's forces, less the potential's estimate of their anharmonic error. A solute X has the chemical potential of X(H₂O)₁₂, less that of (H₂O)₁₂ at a twelfth of the liquid's concentration. One minimum so stands for the liquid's many arrangements. Bound waters may come off as it relaxes, which leaves more than 12 outer ones, and those further ones are subtracted at water's own chemical potential. The solute's conformation isn't searched again among the waters, so it may keep an inner hydrogen bond that they would really open. A free ligand, or an ion with only water's ligands, usually has the mean of two or three independent searches. Any CCSD(T) value with outer waters is ωB97M-V's, plus what CCSD(T) changes in the reaction without them, in which each proton is for this counted as H₃O⁺ less H₂O. There is none if a species has another form among the waters.", "free_energies": "All methods share the terms for nuclear motion: a rigid rotor with B3LYP-D4's unscaled harmonic vibrations, from differences of its forces, with Grimme's free-rotor entropy for modes under about 100 cm⁻¹. Small imaginary wavenumbers, which waters' nearly free turns often give, count as real. The terms include the spin's multiplicity and the symmetry number, which for a complex and its clusters is that of its donors on the nearest ideal polyhedron, halved if it's chiral and its ligand isn't. A linear complex has the whole molecule's, if that is larger. Other forms, conformers and orbital degeneracy aren't counted. Solutes are at 1 mol/L, and water is the pure liquid.", "energies": "Final energies are single points by PySCF, in the def2-TZVPD basis with density fitting, in SMD's continuum of water at 25 °C, with SMD18's radii for Br and I and at least 2 Å for each metal. Elements past Kr have def2's scalar-relativistic core potentials, and there is no other relativity, no spin–orbit coupling and no counterpoise correction. The second continuum is C-PCM, with 1.2 times the van der Waals radii (1.32 Å for H, and at least 2.4 Å for metals) and no surface tensions. The values in a vacuum are on the same structures. There most ions with two or more negative charges don't bind their last electrons, which only the basis holds in. CCSD(T) is a composite estimate of its basis limit in a vacuum, with ωB97M-V's solvation energy added: Hartree–Fock in quadruple zeta, MP2's correlation extrapolated from triple and quadruple zeta (both by PySCF), and Psi4's DLPNO-CCSD(T) less its local MP2 in triple zeta, with its normal cut-offs, but for a tight one on pairs and looser ones on triples. The bases are jun-cc-pV(n+d)Z for H, B to F and Al to Cl, cc-pwCVnZ for the d block, and aug-cc-pwCVnZ less its highest diffuse shell for the heavier p block, with core potentials from Cu on. The d block's outer cores and the heavier p block's d shells are correlated, and other cores are frozen. On 14 small reactions of ours, the local approximation was 0.014 eV (0.6% of their mean size) from canonical CCSD(T) on average, and at most 0.04 eV (3%), and bound every complex a little too weakly.", "water": "With outer waters, a water molecule's chemical potential is the step from (H₂O)₁₂ to (H₂O)₁₃, by the means of about 16 searches of each. Without them, it's that of one molecule in the continuum, at 55.34 mol/L.", "protons": "With outer waters, the proton's chemical potential is calculated, as the step from (H₂O)₁₂ to H⁺(H₂O)₁₂. Without them it isn't calculated: its hydration free energy is −1112.5 kJ/mol, which Tissandier and colleagues derived from measurements (as given by Kelly, Cramer and Truhlar, J. Phys. Chem. B 111, 408).", "properties": "Charges, spins and Wiberg's bond orders are of ωB97M-V's orbitals in SMD, in intrinsic atomic orbitals that are built on the free atoms' Hartree–Fock orbitals. The frontier levels are that calculation's too, where the lowest empty one is often a diffuse state, and the dipole is about the centre of mass.", "tests": "Of 464 species that were searched again with twice the starts, 13 came out over 14 kJ/mol lower with outer waters, which is 2.5 powers of ten in a constant, and 13 as much higher. The largest fall was 25 kJ/mol. Of 925 searches of outer waters on ions that had several, 1 ended over 25 kJ/mol above their middle one, or the lower of two. Such a stray is left out, but wouldn't be noticed in a complex with a ligand, which nearly always has only one. In 189 reactions with no outer waters, ωB97M-V/def2-QZVPPD was 2.9 kJ/mol from the main method on average (4.2% of their free energies' mean size). In 189 reactions with no outer waters, ωB97M-V by Psi4 was 0.9 kJ/mol from the main method on average (1.3% of their free energies' mean size).", "runs": "The runs below include those on rival forms, whose warnings needn't apply to the forms that are used."}, "doubts": ["Some of these results are doubtful; see the notes after them."], "results": [{"model": "with 12 outer waters", "equation": "[Hg(C₃H₃O₄)(OH)(H₂O)₂] ⇌ [Hg(C₃H₂O₄)(OH)(H₂O)₂]⁻ + H⁺", "known_error": "Against 183 pKa values of complexes and oxoacids that were measured, or follow from measured constants, ωB97M-V's values with 12 outer waters were 1.6 powers of ten off on average (26% of their mean size), with a mean error of −0.3. The other methods' average misses were: PBE0-D3(BJ) 2.2, r²SCAN-D4 2.6, CCSD(T) 2.1 (on 81). Between like-charged cases that differ only in the ion or the ligand, the 1548 changes were off by 55% of their measured mean size, and 90% of the 1221 of a power of ten or more had the right sign. Within one oxidation state, the 563 changes were off by 80% of their measured mean size, and 85% of the 362 of a power of ten or more had the right sign. The check of ωB97M-V, whose marks were 2 powers of ten, 50% and 85%, was missed. For the 50 with this case's charges, the mean error was −1.0, with a standard deviation of 2.2. For the 3 with this ion, the mean error was +0.3. Too few have this ligand to give an error for those.", "scatter": "Independent searches of one solute's outer waters scatter by about 6 kJ/mol, which here is a standard deviation of about 1.4 in the value.", "pKa": {"ωB97M-V": 4.5, "PBE0-D3(BJ)": 3.3, "r²SCAN-D4": 3.2}, "agreement": "The 3 methods agree in sign, and span 1.3, or 29% of ωB97M-V's value. They share the structures and the model of the water, whose errors aren't in that spread."}, {"model": "with no outer waters", "equation": "[Hg(C₃H₃O₄)(OH)(H₂O)₂] ⇌ [Hg(C₃H₂O₄)(OH)(H₂O)]⁻ + H₂O + H⁺", "known_error": "Against 184 pKa values of complexes and oxoacids that were measured, or follow from measured constants, ωB97M-V's values with no outer waters were 3.7 powers of ten off on average (61% of their mean size), with a mean error of −1.6. The other methods' average misses were: PBE0-D3(BJ) 3.7, r²SCAN-D4 3.6, LC-ωPBE-D3(BJ) 3.8, CCSD(T) 4.3 (on 98). Between like-charged cases that differ only in the ion or the ligand, the 1583 changes were off by 91% of their measured mean size, and 87% of the 1256 of a power of ten or more had the right sign. Within one oxidation state, the 564 changes were off by 118% of their measured mean size, and 85% of the 363 of a power of ten or more had the right sign. The check of ωB97M-V, whose marks were 2 powers of ten, 50% and 85%, was missed. For the 51 with this case's charges, the mean error was −1.4, with a standard deviation of 3.9. For the 3 with this ion, the mean error was −1.8. Too few have this ligand to give an error for those.", "pKa": {"ωB97M-V": 2.0, "PBE0-D3(BJ)": 3.7, "r²SCAN-D4": 3.0, "LC-ωPBE-D3(BJ)": 3.9, "CCSD(T)": 3.8}, "agreement": "The 5 methods agree in sign, and span 1.9, or 95% of ωB97M-V's value. They share the structures and the model of the water, whose errors aren't in that spread.", "in_another_continuum": {"ωB97M-V in C-PCM": 3.9}}], "free_energy's_parts_kJ_per_mol": {"ωB97M-V energy in a vacuum": 1405.8, "ωB97M-V SMD solvation": -211.7, "the protons' cited hydration": -1112.5, "B3LYP-D4 nuclear motion, with spin and symmetry": -70.3, "total with no outer waters": 11.3, "ωB97M-V change to the model with outer waters": 14.5, "total with 12 outer waters": 25.8}, "species": [{"species": "[Hg(C₃H₃O₄)(OH)(H₂O)₂]", "spin": "singlet", "coordination_number": 4, "shape": "distorted seesaw", "opposite_each_other": ["OH and carboxyl O of C₃H₃O₄"], "bonds_to_the_centre": [{"donor": "carboxyl O of C₃H₃O₄", "B3LYP-D4_lengths_Å": [2.074], "ωB97M-V_bond_orders": [0.32]}, {"donor": "OH", "B3LYP-D4_lengths_Å": [2.016], "ωB97M-V_bond_orders": [0.47]}, {"donor": "H₂O", "B3LYP-D4_lengths_Å": [2.718, 2.815], "ωB97M-V_bond_orders": ["under 0.03", "under 0.03"]}], "ωB97M-V_charges_e": {"Hg": 1.36, "C₃H₃O₄": -0.7, "OH": -0.65, "H₂O, on average": -0.01}, "the_ligands'_movable_protons_are_on": {"carboxyl O": 1}, "most_positive_proton": {"on": "O", "ωB97M-V_charge_e": 0.434, "B3LYP-D4_bond_length_Å": 0.977}, "ωB97M-V_levels_eV": {"highest filled": -10.533, "lowest empty": 0.295}, "ωB97M-V_dipole_D": 8.65, "ωB97M-V_SMD_solvation_energy_kJ_per_mol": -120.5, "CCSD_T1_diagnostic": 0.0161, "B3LYP-D4_zero_point_energy_kJ_per_mol": 328.3, "symmetry_number": 1, "searched": {"relaxations by the learned potential": 220, "constitutions ranked by DFT": 27, "forms that DFT began to relax": 9}, "other_forms": [{"form": "[Hg(C₃H₃O₄)(OH)(H₂O)]", "spin": "singlet", "shape": "T-shaped", "donors": {"carboxyl O of C₃H₃O₄": 1, "H₂O": 1, "OH": 1}, "the_ligands'_movable_protons_are_on": {"carboxyl O": 1}, "free_energy_above_it_with_no_outer_waters_kJ_per_mol": {"ωB97M-V": -7.1, "PBE0-D3(BJ)": -9.6, "r²SCAN-D4": -5.8, "LC-ωPBE-D3(BJ)": -10.4}}, {"form": "[Hg(C₃H₃O₄)(OH)]", "spin": "singlet", "shape": "linear", "donors": {"carboxyl O of C₃H₃O₄": 1, "OH": 1}, "the_ligands'_movable_protons_are_on": {"carboxyl O": 1}, "free_energy_above_it_with_no_outer_waters_kJ_per_mol": {"ωB97M-V": -13.7, "PBE0-D3(BJ)": -18.5, "r²SCAN-D4": -10.2, "LC-ωPBE-D3(BJ)": -21.2}}], "B3LYP-D4_harmonic_wavenumbers_cm⁻¹": "24 32 41 48 55 66 86 96 105 109 122 128 144 149 218 220 256 274 290 364 405 479 510 550 582 597 622 696 796 913 918 959 980 1168 1178 1272 1357 1387 1402 1576 1601 1664 1735 3080 3140 3607 3688 3763 3776 3822 3844", "B3LYP-D4_atoms_Å": "Hg 0.000 0.000 0.000; O -0.988 -0.397 -1.780; C -1.726 0.568 -2.242; O -1.701 1.727 -1.829; C -2.688 0.128 -3.332; C -3.884 -0.584 -2.743; O -4.741 -0.981 -3.679; O -4.073 -0.779 -1.554; H -2.195 -0.560 -4.035; H -3.050 0.996 -3.901; O 1.034 0.327 1.699; O -0.150 -2.691 0.356; O -2.648 -0.299 0.909; H -5.505 -1.425 -3.264; H 1.357 1.242 1.664; H -0.534 -3.029 -0.468; H 0.741 -3.072 0.382; H -2.639 -1.152 1.368; H -3.107 -0.478 0.064", "forms_compared_with_outer_waters": {"about": "Each is from its own search, and as DFT left it. Their free energies are by ωB97M-V and the learned potential's vibrations, and are unsure by about 10 kJ/mol. ", "forms": [{"form": "[Hg(C₃H₃O₄)(OH)(H₂O)₂]", "spin": "singlet", "shape": "seesaw", "donors": {"carboxyl O of C₃H₃O₄": 1, "OH": 1, "H₂O": 2}, "the_ligands'_movable_protons_are_on": {"carboxyl O": 1}, "free_energy_kJ_per_mol": 0}, {"form": "[Hg(C₃H₃O₄)(OH)(H₂O)₃]", "spin": "singlet", "shape": "square pyramidal", "donors": {"carboxyl O of C₃H₃O₄": 1, "OH": 1, "H₂O": 3}, "the_ligands'_movable_protons_are_on": {"carboxyl O": 1}, "free_energy_kJ_per_mol": 19}]}, "its_clusters_with_outer_waters": [{"hydrogen_bonds_given_to_the_outer_waters": 5, "hydrogen_bonds_taken_from_them": 5, "ωB97M-V_charge_on_them_e": 0.05, "B3LYP-D4_bonds_to_the_centre_Å": {"carboxyl O of C₃H₃O₄": [2.072], "OH": [2.033], "H₂O": [2.701, 2.747]}, "ωB97M-V_chemical_potential_less_that_with_no_outer_waters_kJ_per_mol": 0.9}], "the_first_cluster's_B3LYP-D4_atoms_Å": "Hg 0.000 0.000 0.000; O -0.909 -0.029 -1.862; C -1.501 1.032 -2.318; O -1.289 2.185 -1.937; C -2.529 0.714 -3.393; C -3.563 -0.267 -2.880; O -4.003 -1.107 -3.776; O -3.967 -0.237 -1.714; H -2.025 0.296 -4.276; H -3.053 1.632 -3.696; O 0.893 -0.032 1.826; O 1.087 -2.339 -0.803; O -2.628 0.380 0.706; H -4.736 -1.749 -3.416; H 1.505 0.742 1.819; H 0.321 -2.812 -1.211; H 1.183 -2.691 0.104; H -2.811 -0.321 1.380; H -3.144 0.176 -0.098; O -1.296 -3.540 2.327; H -1.323 -4.229 3.007; H -0.344 -3.273 2.251; O -4.931 -2.437 -0.352; H -5.501 -2.181 0.388; H -4.614 -1.593 -0.748; O -1.090 -3.481 -2.036; H -1.716 -3.730 -1.303; H -0.903 -4.311 -2.499; O 2.268 2.350 1.453; H 1.468 2.750 1.027; H 2.436 2.895 2.236; O -5.776 -2.767 -2.980; H -6.679 -2.396 -3.136; H -5.663 -2.800 -2.004; O -2.804 -1.270 2.854; H -2.166 -0.647 3.280; H -2.282 -2.090 2.698; O -2.043 2.628 2.056; H -2.393 1.879 1.507; H -2.798 3.210 2.227; O -0.016 3.374 0.313; H -0.345 2.955 -0.509; H -0.733 3.200 0.966; O -0.944 0.608 3.737; H -0.250 0.362 3.072; H -1.360 1.401 3.340; O 1.262 -2.677 2.000; H 1.978 -2.990 2.573; H 1.268 -1.683 2.053; O -2.736 -4.095 0.015; H -3.508 -3.485 -0.010; H -2.242 -3.884 0.840; O -8.246 -1.703 -3.536; H -8.408 -0.869 -3.067; H -8.988 -2.273 -3.278"}, {"species": "[Hg(C₃H₂O₄)(OH)(H₂O)]⁻", "spin": "singlet", "coordination_number": 3, "shape": "T-shaped", "opposite_each_other": ["OH and carboxyl O of C₃H₂O₄"], "bonds_to_the_centre": [{"donor": "carboxyl O of C₃H₂O₄", "B3LYP-D4_lengths_Å": [2.059], "ωB97M-V_bond_orders": [0.34]}, {"donor": "OH", "B3LYP-D4_lengths_Å": [2.005], "ωB97M-V_bond_orders": [0.48]}, {"donor": "H₂O", "B3LYP-D4_lengths_Å": [2.744], "ωB97M-V_bond_orders": ["under 0.03"]}], "ωB97M-V_charges_e": {"Hg": 1.34, "C₃H₂O₄": -1.64, "OH": -0.65, "H₂O": -0.06}, "most_positive_proton": {"on": "O", "ωB97M-V_charge_e": 0.409, "B3LYP-D4_bond_length_Å": 0.969}, "ωB97M-V_levels_eV": {"highest filled": -9.694, "lowest empty": 0.322}, "ωB97M-V_dipole_D": 18.11, "ωB97M-V_SMD_solvation_energy_kJ_per_mol": -301.4, "CCSD_T1_diagnostic": 0.0174, "B3LYP-D4_zero_point_energy_kJ_per_mol": 236.4, "symmetry_number": 1, "searched": {"relaxations by the learned potential": 220, "constitutions ranked by DFT": 31, "forms that DFT began to relax": 9}, "other_forms": [{"form": "[Hg(C₃H₂O₄)(OH)]⁻", "spin": "singlet", "shape": "T-shaped", "donors": {"carboxyl O of C₃H₂O₄": 2, "OH": 1}, "free_energy_above_it_with_no_outer_waters_kJ_per_mol": {"ωB97M-V": 3.1, "PBE0-D3(BJ)": 3.0, "r²SCAN-D4": 6.4, "LC-ωPBE-D3(BJ)": -1.1}}, {"form": "[Hg(C₃H₃O₄)(OH)₂]⁻", "spin": "singlet", "shape": "T-shaped", "donors": {"carboxyl O of C₃H₃O₄": 1, "OH": 2}, "the_ligands'_movable_protons_are_on": {"carboxyl O": 1}, "free_energy_above_it_with_no_outer_waters_kJ_per_mol": {"ωB97M-V": 12.1, "PBE0-D3(BJ)": 6.7, "r²SCAN-D4": 6.1, "LC-ωPBE-D3(BJ)": 8.0}}], "B3LYP-D4_harmonic_wavenumbers_cm⁻¹": "32 45 64 74 88 121 123 134 147 182 227 254 268 418 433 506 556 591 618 721 776 816 909 917 965 983 1165 1261 1325 1403 1413 1577 1598 1651 3080 3143 3349 3770 3819", "B3LYP-D4_atoms_Å": "Hg 0.000 0.000 0.000; O -5.849 1.561 -0.015; C -4.613 1.397 -0.160; O -3.724 2.240 0.153; C -4.175 0.046 -0.776; C -2.682 -0.023 -0.976; O -2.017 -0.408 0.082; O -2.139 0.313 -2.032; H -4.687 -0.075 -1.741; H -4.513 -0.754 -0.100; O 1.969 0.379 0.033; O -1.013 2.518 0.407; H 2.424 -0.463 -0.133; H -1.984 2.375 0.268; H -0.732 3.059 -0.346", "forms_compared_with_outer_waters": {"about": "Each is from its own search, and as DFT left it. Their free energies are by ωB97M-V and the learned potential's vibrations, and are unsure by about 10 kJ/mol. ", "forms": [{"form": "[Hg(C₃H₂O₄)(OH)(H₂O)₂]⁻", "spin": "singlet", "shape": "seesaw", "donors": {"carboxyl O of C₃H₂O₄": 1, "OH": 1, "H₂O": 2}, "free_energy_kJ_per_mol": 0}, {"form": "[Hg(C₃H₂O₄)(OH)(H₂O)]⁻", "spin": "singlet", "shape": "T-shaped", "donors": {"carboxyl O of C₃H₂O₄": 1, "OH": 1, "H₂O": 1}, "free_energy_kJ_per_mol": 1}, {"form": "[Hg(C₃H₃O₄)(OH)₂]⁻", "spin": "singlet", "shape": "T-shaped", "donors": {"carboxyl O of C₃H₃O₄": 1, "OH": 2}, "the_ligands'_movable_protons_are_on": {"carboxyl O": 1}, "free_energy_kJ_per_mol": 7}]}, "its_clusters_with_outer_waters": [{"its_form_in_this_cluster": {"form": "[Hg(C₃H₂O₄)(OH)(H₂O)₂]⁻", "spin": "singlet", "shape": "seesaw", "donors": {"carboxyl O of C₃H₂O₄": 1, "OH": 1, "H₂O": 2}}, "hydrogen_bonds_given_to_the_outer_waters": 3, "hydrogen_bonds_taken_from_them": 7, "ωB97M-V_charge_on_them_e": -0.31, "B3LYP-D4_bonds_to_the_centre_Å": {"carboxyl O of C₃H₂O₄": [2.073], "OH": [2.033], "H₂O": [2.708, 2.728]}, "ωB97M-V_chemical_potential_less_that_with_no_outer_waters_kJ_per_mol": -0.7}], "the_first_cluster's_B3LYP-D4_atoms_Å": "Hg 0.000 0.000 0.000; O -5.081 1.929 -2.557; C -4.025 1.526 -2.021; O -3.419 2.129 -1.078; C -3.445 0.189 -2.516; C -1.993 0.029 -2.117; O -1.820 -0.411 -0.902; O -1.072 0.355 -2.870; H -3.552 0.133 -3.607; H -4.056 -0.607 -2.062; O 1.797 0.272 0.910; O -0.821 2.559 -0.469; H 1.722 -0.265 1.732; H -1.761 2.384 -0.722; H -0.398 2.904 -1.269; O -6.305 4.234 -1.679; H -6.975 3.971 -1.031; H -5.877 3.386 -1.963; O -3.593 2.987 3.322; H -3.388 3.806 2.813; H -2.712 2.713 3.657; O -0.090 3.897 1.768; H -0.427 3.443 0.956; H 0.868 3.659 1.765; O -0.919 2.289 3.765; H -0.330 2.376 4.528; H -0.577 2.920 3.073; O -2.735 5.206 1.866; H -1.795 4.950 1.816; H -3.101 5.081 0.951; O -1.359 -0.026 2.342; H -2.261 0.188 1.995; H -1.125 0.770 2.874; O 2.443 2.830 1.552; H 2.986 2.779 2.352; H 2.205 1.888 1.340; O -3.786 0.929 1.466; H -3.635 1.327 0.583; H -3.792 1.694 2.091; O -3.732 4.785 -0.625; H -4.680 4.886 -0.849; H -3.591 3.820 -0.794; O 1.016 -1.360 3.099; H 1.210 -1.051 3.997; H 0.099 -1.061 2.926; O 3.801 -0.629 -0.689; H 4.627 -0.382 -0.248; H 3.085 -0.307 -0.082; O -3.056 7.784 2.793; H -3.348 7.692 3.712; H -2.943 6.857 2.473"}], "notes_on_the_results": {"doubts": ["[Hg(C₃H₂O₄)(OH)(H₂O)]⁻: In a cluster with outer waters: It has an imaginary wavenumber of 106i cm⁻¹, which was counted as real, so it may not be a minimum."]}, "run_times": ["a search by a learned potential (OrbMol-v2, with a cheap continuum), with single points and forces by B3LYP-D4 in C-PCM water in PySCF, 2 runs (24 to 25 atoms): 466 to 521 s each on 16 vCPUs (AMD EPYC, Intel Xeon).", "relaxation of the likeliest forms by B3LYP-D4 in C-PCM water, in PySCF, 2 runs (21 to 25 atoms): 789 to 833 s each on 8 vCPUs (AMD EPYC, Intel Xeon).", "a search by a learned potential (OrbMol-v2, with a cheap continuum), with single points by B3LYP-D4 in C-PCM water in PySCF (3 atoms): 18 s on 8 vCPUs (AMD EPYC).", "relaxation of the likeliest forms by B3LYP-D4 in C-PCM water, in PySCF (3 atoms): 17 s on 4 vCPUs (AMD EPYC).", "vibrations by B3LYP-D4 in C-PCM water, in PySCF (3 atoms): 5 s on 4 vCPUs (AMD EPYC).", "def2-TZVPD single points in PySCF, in four functionals in SMD water, and in ωB97M-V also in C-PCM and a vacuum, 8 runs (3 to 19 atoms): 11 to 777 s each on 4 vCPUs (AMD EPYC).", "def2-TZVPD single points in PySCF, in four functionals in SMD water, and in ωB97M-V also in C-PCM and a vacuum (25 atoms): 552 s on 8 vCPUs (Intel Xeon).", "vibrations by B3LYP-D4 in C-PCM water, in PySCF, 6 runs (12 to 19 atoms): 127 to 315 s each on 16 vCPUs (AMD EPYC, Intel Xeon).", "a search for forms with more bound waters by a learned potential (OrbMol-v2, with a cheap continuum), with single points by B3LYP-D4 in C-PCM water in PySCF, 2 runs (21 to 25 atoms): 103 to 153 s each on 8 vCPUs (AMD EPYC, Intel Xeon).", "a search of outer waters by a learned potential (OrbMol-v2, with a cheap continuum), 6 runs (51 to 58 atoms): 706 to 1,451 s each on 32 vCPUs (AMD EPYC, Intel Xeon).", "relaxation with outer waters by B3LYP-D4 in C-PCM water, in PySCF, 6 runs (51 to 58 atoms): 669 to 1,823 s each on 16 vCPUs (AMD EPYC, Intel Xeon).", "def2-TZVPD single points in PySCF, in three functionals in SMD water, 6 runs (51 to 58 atoms): 683 to 1,113 s each on 32 vCPUs (AMD EPYC, Intel Xeon).", "vibrations with outer waters by B3LYP-D4 in C-PCM water, in PySCF, 4 runs (51 to 55 atoms): 1,816 to 2,833 s each on 32 vCPUs (AMD EPYC, Intel Xeon)."]}